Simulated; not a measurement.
{"formula": "Ca3VBr8", "space_group": "R-3m", "property": "effective masses", "method": {"name": "r²SCAN+U+rVV10 without spin–orbit coupling or phonons, as the bare bands' conductivity masses, averaged over each edge's carriers at 300 K", "program": "The DFT code and BoltzTraP2 26.3.1"}, "notes": ["A carrier's mass is the harmonic mean over directions.", "The distance to the next band is the least at one k-point, among the states within 0.1 eV of the edge.", "The masses are averaged over magnetic domains.", "The moments are held in their order, which a real crystal may have lost at 300 K. Another order, even of nearly the same energy, can halve or double a heavy mass.", "These masses can depend strongly on the U, and with the same U two codes differed by a quarter in one of our tests. Real carriers in such a crystal may hop as small polarons, which are left out.", "The remaining notes are on the crystal's structure and ground state.", "In our tests on five chlorides and bromides, the gap in r²SCAN with a U was up to 1.5 eV too narrow.", "r²SCAN+U+rVV10 can choose the wrong magnetic order, or give one to a crystal that really has none."], "caution": "Some of these results are doubtful; see the notes after them.", "structure": {"cell": {"a": 8.222, "c": 18.825}, "sites": [["Ca", "9d", 0.5, 0, 0.5], ["V", "3b", 0, 0, 0.5], ["Br", "6c", 0, 0, 0.2508], ["Br", "18h", 0.1557, 0.8443, 0.5814]], "relaxed_in": "r²SCAN+U+rVV10 (U = 1 eV on V)", "starting_structure": "a calculated one from the Alexandria database"}, "values": {"electron_mass_mₑ": 2.3, "electron_masses_by_direction_mₑ": {"in the ab plane": 2.1, "along c": 2.7}, "electron_density_of_states_mass_mₑ": 2.2, "effective_density_of_conduction_states_at_300_K_per_cm3": 8.4e+19, "distance_to_the_next_conduction_band_of_its_spin_eV": 0.1, "hole_mass_mₑ": 16, "hole_masses_by_direction_mₑ": {"in the ab plane": 13, "along c": 24}, "hole_density_of_states_mass_mₑ": 8.7, "effective_density_of_valence_states_at_300_K_per_cm3": 6.5e+20, "distance_to_the_next_valence_band_of_its_spin_eV": 0.0}, "ground_state": {"method": "r²SCAN+U+rVV10", "program": "dft", "energy_above_hull_meV_per_atom": 17, "magnetic_order": "antiferromagnetic", "kind_of_order_is_decided_in_this_method": false}, "notes_on_the_results": {"notes": ["The magnetic cell is twice as large as the crystal's primitive cell. That folds the bands, so the next band can be the same one, brought from another wavevector.", "The remaining notes are on the crystal's structure and ground state.", "The magnetic order is undecided, since the lowest states are too close to rank with confidence. The spins lie 7.9 Å or more apart and hardly couple, so they would be paramagnetic at all but the lowest temperatures.", "The gap depends on the order: in r²SCAN+U+rVV10 and on the same k-points, another state, with a net moment of 3.0 μB per formula unit, has a gap that is 0.10 eV narrower."], "on_the_method": {"known_error": "We have no test on magnets or on bands as narrow as its holes', whose masses depend strongly on the functional and the U, and whose real carriers often hop as small polarons."}}, "run_times": {"this_property": ["r²SCAN+U+rVV10 single point with band energies, 5 runs (24 atoms, 64 k-points, spin-polarised): from 71 s (bands at 25 k-points) to 3.4 min (bands at 320 k-points) on 16 vCPUs (Intel Xeon), summing to 11 min.", "BoltzTraP2, band interpolation and Boltzmann transport (24 atoms, 12 bands, 311 irreducible k-points): 2 s on 4 vCPUs (AMD EPYC).", "Together these used 3.0 vCPU-hours."]}}